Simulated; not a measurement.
{"material": "amorphous BScO₃ on 4H-SiC", "family": "amorphous insulators on GaN and silicon carbide", "design": {"channel": "4H-SiC", "host": "Sc", "guest": "B", "share": 0.5, "nitrogen": 0}, "what": "one cell of amorphous BScO₃", "formula": "Sc24B24O72", "method": "Quenched from the melt with the learned potential PET-MAD, which also gave the vibrations, and relaxed with its cell in r²SCAN (our DFT code). The gap with vibrations is from one snapshot, so its difference from the gap at rest is noisy. A gap is at Γ. It passes over one filled level for every 20 anions, and up to as many empty ones that are spread over fewer than ten atoms. The optical permittivity is from r²SCAN in VASP.", "check_against_measurements": {"summary": "Barriers for holes were compared with 18 photoemission values from three groups, mostly of simple oxides on GaN. A change of insulator within one group's values was 0.63 eV off, against 1.03 eV for predicting no change, but among the metal oxides alone it was hardly better than predicting no change. Barriers for electrons failed the same check (1.6 eV off, no better than no change), and oxynitrides, the interface's own dipole and the other properties are unchecked.", "properties": {"barrier for holes": {"bar": "missed, with an error in a change of 0.63 eV, where 0.5 was allowed and predicting no change gives 1.03", "least_change_taken_as_resolved": "0.65 eV"}}, "failed": {"barrier for electrons": "an error in a change of 1.63 eV, against a bar of 0.50 and 1.60 for predicting no change"}}, "known_limit": "Against 12 measured cases on GaN and SiC, ten of this method's conduction edges were within about 0.8 eV, as often high as low. MgO's was about 3 eV too low, and that of an oxide of Al and Ti 1.5 eV too high. So a change in the barrier for electrons between insulators was no better than predicting none.", "caveats": ["By our own rule, a cell is partly crystallised if its cations' strongest Bragg peak is over half a perfect crystal's. Glassy ones have 0.15 to 0.4 of it, and some lie between.", "The hybrid's gaps of these glasses can miss those of real films by about 2 eV either way. Silica's is 9.9 eV against a measured 8.9 (Afanas'ev and Stesmans, 2000), and MgO's barriers on GaN are 2.3 eV for holes and 0.1 for electrons, against a measured 1.2 and 2.8 (Supardan and colleagues, 2019)."], "quench_ps": 14.7, "partly_crystallised": false, "density_g_cm3": 2.559, "optical_permittivity_zz": 2.924, "gap_ev": {"r2scan": 4.794, "hse06": 6.078, "dielectric_dependent_pbe0": 7.78, "dielectric_dependent_pbe0_with_vibrations": 7.595}, "cations": {"B": {"anions_around": 3.042, "median_bond_angstrom": 1.371}, "Sc": {"anions_around": 5.792, "median_bond_angstrom": 2.122}}, "largest_force_left_ev_angstrom": 0.036, "structure_from_learned_potential": {"lattice_angstrom": [[11.781, 0.0, 0.0], [0.0, 11.781, 0.0], [0.0, 0.0, 11.781]], "sites_fractional": [["O", 0.8933, 0.8602, 0.8536], ["O", 0.9842, 0.4049, 0.6716], ["O", 0.9208, 0.6666, 0.6646], ["O", 0.529, 0.8566, 0.0654], ["O", 0.4217, 0.2548, 0.3653], ["B", 0.8936, 0.0307, 0.584], ["B", 0.7512, 0.2415, 0.8683], ["O", 0.6214, 0.1723, 0.545], ["O", 0.6401, 0.9692, 0.5796], ["Sc", 0.6758, 0.8915, 0.1225], ["O", 0.8576, 0.119, 0.1844], ["O", 0.8125, 0.0441, 0.8289], ["B", 0.4744, 0.3064, 0.0894], ["O", 0.3428, 0.8348, 0.9903], ["B", 0.7958, 0.0636, 0.9486], ["O", 0.9238, 0.2543, 0.3848], ["B", 0.0361, 0.675, 0.6566], ["O", 0.4015, 0.6497, 0.7148], ["O", 0.3097, 0.6944, 0.1974], ["B", 0.8132, 0.8082, 0.2747], ["B", 0.6386, 0.7544, 0.8125], ["Sc", 0.7538, 0.318, 0.3798], ["B", 0.5954, 0.48, 0.5994], ["Sc", 0.273, 0.9239, 0.8578], ["B", 0.6658, 0.6891, 0.6015], ["O", 0.6086, 0.3732, 0.6432], ["O", 0.7125, 0.7775, 0.9032], ["O", 0.8183, 0.312, 0.8069], ["B", 0.6136, 0.0601, 0.5184], ["O", 0.2459, 0.5448, 0.5768], ["Sc", 0.2631, 0.5551, 0.7547], ["O", 0.1063, 0.6303, 0.7376], ["O", 0.5785, 0.0265, 0.4051], ["Sc", 0.9045, 0.8058, 0.5235], ["O", 0.3025, 0.3566, 0.533], ["B", 0.4992, 0.3228, 0.3109], ["Sc", 0.8593, 0.5116, 0.6095], ["O", 0.8908, 0.6737, 0.9185], ["O", 0.2502, 0.5811, 0.9287], ["O", 0.8914, 0.9446, 0.6727], ["B", 0.3601, 0.9343, 0.4236], ["B", 0.6265, 0.076, 0.3111], ["Sc", 0.0538, 0.634, 0.9055], ["Sc", 0.0085, 0.1649, 0.2752], ["O", 0.5246, 0.7746, 0.8234], ["Sc", 0.2545, 0.4155, 0.9671], ["O", 0.0554, 0.447, 0.9372], ["O", 0.1243, 0.4292, 0.4685], ["O", 0.0351, 0.043, 0.1432], ["O", 0.0951, 0.2079, 0.8153], ["Sc", 0.7042, 0.1852, 0.1416], ["O", 0.9298, 0.558, 0.4614], ["Sc", 0.734, 0.2471, 0.6528], ["B", 0.2604, 0.688, 0.2982], ["Sc", 0.0398, 0.9115, 0.9969], ["O", 0.1789, 0.2331, 0.2843], ["O", 0.4229, 0.8486, 0.4408], ["O", 0.0728, 0.7283, 0.5579], ["O", 0.352, 0.8406, 0.7412], ["O", 0.651, 0.2066, 0.8192], ["Sc", 0.2537, 0.2397, 0.681], ["B", 0.8072, 0.4377, 0.1934], ["O", 0.6189, 0.0325, 0.2052], ["Sc", 0.2302, 0.7237, 0.0537], ["O", 0.2969, 0.0184, 0.4057], ["O", 0.0085, 0.5533, 0.281], ["O", 0.7446, 0.3416, 0.1955], ["O", 0.702, 0.8344, 0.3004], ["O", 0.8805, 0.1441, 0.6072], ["O", 0.0291, 0.2984, 0.1722], ["Sc", 0.9918, 0.2847, 0.536], ["O", 0.1104, 0.8352, 0.1249], ["O", 0.125, 0.0244, 0.9065], ["O", 0.5824, 0.3655, 0.3811], ["Sc", 0.0266, 0.468, 0.112], ["B", 0.1564, 0.113, 0.8391], ["O", 0.7451, 0.7502, 0.5276], ["O", 0.4385, 0.9916, 0.9337], ["B", 0.8303, 0.7633, 0.8889], ["O", 0.4915, 0.3478, 0.1973], ["O", 0.6887, 0.0241, 0.9954], ["O", 0.5492, 0.2178, 0.0568], ["O", 0.6891, 0.7176, 0.7178], ["O", 0.791, 0.1926, 0.9685], ["B", 0.4437, 0.8915, 0.9998], ["B", 0.1455, 0.3062, 0.1986], ["O", 0.8081, 0.3564, 0.5425], ["Sc", 0.9916, 0.3405, 0.8232], ["B", 0.9186, 0.5308, 0.3499], ["B", 0.9272, 0.0614, 0.1139], ["B", 0.4278, 0.7563, 0.758], ["O", 0.8427, 0.814, 0.1604], ["O", 0.379, 0.1792, 0.5863], ["O", 0.6856, 0.1734, 0.3187], ["Sc", 0.4037, 0.6403, 0.5331], ["B", 0.2244, 0.4396, 0.5249], ["O", 0.8596, 0.4848, 0.1072], ["O", 0.6842, 0.5583, 0.5985], ["Sc", 0.4821, 0.3046, 0.5305], ["O", 0.1482, 0.7243, 0.3198], ["O", 0.8903, 0.0166, 0.0117], ["O", 0.5553, 0.7172, 0.5561], ["O", 0.0765, 0.6276, 0.0789], ["O", 0.3028, 0.6329, 0.3931], ["B", 0.8623, 0.9511, 0.785], ["Sc", 0.1198, 0.6052, 0.4426], ["O", 0.1402, 0.2016, 0.5527], ["O", 0.8203, 0.4788, 0.3097], ["O", 0.2609, 0.0983, 0.7888], ["Sc", 0.0142, 0.7317, 0.2089], ["O", 0.1981, 0.3886, 0.1361], ["O", 0.4918, 0.4971, 0.5502], ["Sc", 0.5559, 0.11, 0.9286], ["Sc", 0.2744, 0.1928, 0.4364], ["Sc", 0.6128, 0.8478, 0.4594], ["O", 0.4002, 0.3455, 0.0134], ["O", 0.912, 0.9779, 0.4843], ["O", 0.1353, 0.796, 0.9085], ["O", 0.2621, 0.3877, 0.7905], ["O", 0.8989, 0.7766, 0.3477]]}, "structure_after_r2scan": {"lattice_angstrom": [[11.693, -0.012, -0.35], [-0.012, 11.715, -0.064], [-0.35, -0.064, 11.808]], "sites_fractional": [["O", 0.9038, 0.8604, 0.8453], ["O", 0.9836, 0.4054, 0.6735], ["O", 0.9249, 0.6694, 0.6654], ["O", 0.5422, 0.8344, 0.0648], ["O", 0.4123, 0.2519, 0.3695], ["B", 0.8976, 0.0366, 0.5837], ["B", 0.7506, 0.2373, 0.8657], ["O", 0.6189, 0.1736, 0.5405], ["O", 0.638, 0.97, 0.5724], ["Sc", 0.6837, 0.8963, 0.1198], ["O", 0.8461, 0.1005, 0.1828], ["O", 0.8021, 0.0365, 0.8242], ["B", 0.4676, 0.2903, 0.0832], ["O", 0.3521, 0.8143, 0.9865], ["B", 0.7882, 0.0584, 0.9437], ["O", 0.9189, 0.2543, 0.3828], ["B", 0.0407, 0.6777, 0.6589], ["O", 0.4092, 0.6546, 0.7188], ["O", 0.3139, 0.7029, 0.2117], ["B", 0.8185, 0.8113, 0.2786], ["B", 0.6473, 0.7684, 0.8092], ["Sc", 0.749, 0.3201, 0.3728], ["B", 0.5999, 0.4841, 0.6016], ["Sc", 0.2764, 0.9173, 0.8643], ["B", 0.6693, 0.6966, 0.6011], ["O", 0.6164, 0.3776, 0.6452], ["O", 0.7229, 0.7894, 0.9031], ["O", 0.8194, 0.3076, 0.8079], ["B", 0.6106, 0.0614, 0.5105], ["O", 0.2456, 0.5469, 0.5825], ["Sc", 0.2712, 0.5598, 0.7618], ["O", 0.1127, 0.6321, 0.7412], ["O", 0.5733, 0.0277, 0.3956], ["Sc", 0.907, 0.8104, 0.5251], ["O", 0.3029, 0.3583, 0.5378], ["B", 0.4927, 0.3096, 0.3121], ["Sc", 0.8609, 0.5144, 0.6037], ["O", 0.8992, 0.6833, 0.9309], ["O", 0.2478, 0.5797, 0.9347], ["O", 0.8958, 0.9506, 0.6711], ["B", 0.3514, 0.9341, 0.422], ["B", 0.6203, 0.0754, 0.3028], ["Sc", 0.0584, 0.6345, 0.9053], ["Sc", 0.9986, 0.1653, 0.2735], ["O", 0.534, 0.7923, 0.8165], ["Sc", 0.2425, 0.4122, 0.9675], ["O", 0.052, 0.4477, 0.9366], ["O", 0.1198, 0.4287, 0.4726], ["O", 0.031, 0.0436, 0.1435], ["O", 0.1114, 0.2149, 0.8318], ["Sc", 0.6942, 0.18, 0.1332], ["O", 0.9293, 0.5588, 0.4584], ["Sc", 0.7373, 0.2492, 0.6497], ["B", 0.2601, 0.6896, 0.3062], ["Sc", 0.0456, 0.9165, 0.9951], ["O", 0.169, 0.2328, 0.2891], ["O", 0.4168, 0.8486, 0.4342], ["O", 0.0747, 0.7303, 0.5617], ["O", 0.3498, 0.845, 0.739], ["O", 0.649, 0.204, 0.8118], ["Sc", 0.2609, 0.2421, 0.6885], ["B", 0.8015, 0.4351, 0.1864], ["O", 0.607, 0.0317, 0.1961], ["Sc", 0.2344, 0.7225, 0.0629], ["O", 0.2856, 0.0182, 0.4098], ["O", 0.0046, 0.5557, 0.2802], ["O", 0.7387, 0.3382, 0.1877], ["O", 0.7091, 0.8428, 0.3013], ["O", 0.8862, 0.1503, 0.6096], ["O", 0.017, 0.2982, 0.171], ["Sc", 0.9926, 0.2892, 0.5347], ["O", 0.1124, 0.8365, 0.1254], ["O", 0.1405, 0.0287, 0.9156], ["O", 0.5767, 0.3617, 0.3809], ["Sc", 0.0206, 0.4687, 0.1103], ["B", 0.1743, 0.1188, 0.8529], ["O", 0.7456, 0.7532, 0.5251], ["O", 0.4409, 0.9784, 0.9454], ["B", 0.8396, 0.7713, 0.8915], ["O", 0.4921, 0.3111, 0.1965], ["O", 0.6792, 0.0264, 0.9872], ["O", 0.5437, 0.2139, 0.034], ["O", 0.6965, 0.731, 0.7163], ["O", 0.7937, 0.1869, 0.9656], ["B", 0.4527, 0.8739, 0.0025], ["B", 0.1356, 0.3046, 0.2008], ["O", 0.806, 0.3593, 0.5367], ["Sc", 0.9923, 0.3359, 0.8221], ["B", 0.9158, 0.5325, 0.3461], ["B", 0.9196, 0.0503, 0.1134], ["B", 0.4321, 0.7654, 0.7563], ["O", 0.8453, 0.8143, 0.1648], ["O", 0.3829, 0.1815, 0.5939], ["O", 0.684, 0.171, 0.3128], ["Sc", 0.4041, 0.6417, 0.5385], ["B", 0.2233, 0.4408, 0.5305], ["O", 0.8523, 0.4818, 0.1019], ["O", 0.6876, 0.5644, 0.6025], ["Sc", 0.4814, 0.3084, 0.5314], ["O", 0.1487, 0.7281, 0.3246], ["O", 0.8821, 0.0037, 0.0094], ["O", 0.5559, 0.7215, 0.5532], ["O", 0.0818, 0.6257, 0.083], ["O", 0.2986, 0.6248, 0.398], ["B", 0.863, 0.9513, 0.7803], ["Sc", 0.1179, 0.6078, 0.4442], ["O", 0.1409, 0.2031, 0.56], ["O", 0.8161, 0.4795, 0.3024], ["O", 0.277, 0.1043, 0.8033], ["Sc", 0.0148, 0.7346, 0.2062], ["O", 0.1893, 0.3843, 0.1394], ["O", 0.4931, 0.499, 0.5513], ["Sc", 0.5427, 0.1043, 0.9065], ["Sc", 0.2688, 0.1928, 0.4425], ["Sc", 0.6104, 0.8481, 0.4505], ["O", 0.3858, 0.3381, 0.0174], ["O", 0.9141, 0.984, 0.4844], ["O", 0.1383, 0.798, 0.9121], ["O", 0.2646, 0.3931, 0.7915], ["O", 0.9063, 0.7775, 0.3526]]}, "run_times": ["r²SCAN and HSE06 on the channel's crystal in our DFT code (8 atoms): 8 s on 16 vCPUs (Intel Xeon).", "melt, quench and vibrations of the glass with PET-MAD, 6 runs (120 atoms): 2,685 to 4,186 s each on 4 vCPUs (AMD EPYC).", "r²SCAN relaxation of the glass in our DFT code, 6 runs (120 atoms): 204 to 570 s each on 16 vCPUs (AMD EPYC, Intel Xeon).", "levels of the glass in our DFT code, once with HSE06 and twice with dielectric-dependent PBE0, 6 runs (120 atoms): 371 to 1,030 s each on 16 vCPUs (AMD EPYC, Intel Xeon).", "melt and quench of the insulator on the channel with PET-MAD, 10 runs (290 atoms): 714 to 3,155 s each on 16 vCPUs (AMD EPYC, Intel Xeon).", "r²SCAN relaxation of the stack in our DFT code, 10 runs (386 atoms): 198 to 707 s each on 16 vCPUs (AMD EPYC, Intel Xeon)."]}